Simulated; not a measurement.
{"formula": "CaAl2Si2O7(OH)2·H2O", "space_group": "Cmcm", "property": "relaxed structure and ground state", "method": {"name": "PBE0", "program": "dft", "in_general": "The crystal is relaxed with density functional theory in a plane-wave PAW code, using PBE0, a hybrid functional with a quarter of exact exchange, with spin. DFT starts from a learned potential's guess (PET-MAD or PET-OMat) where that lies near the starting structure, and from the starting structure too where the guess goes far. A few collinear magnetic orders are tried wherever a moment survives, and the relaxation keeps the starting symmetry unless such an order lowers it. All this is at 0 K, for perfectly ordered crystals, without zero-point energy, spin–orbit coupling, a Hubbard U or long-range dispersion forces. Here r²SCAN relaxes each crystal first and searches its magnetic orders. PBE0 then relaxes it again on a coarser k-mesh, and its energy is corrected to the usual mesh by the change that r²SCAN shows between the two. In HSE06, where we tested it, that leaves an error of about 2 meV per atom in an insulator, and up to 20 in a metal. Where both functionals give a crystal no moments and a gap of over 0.15 eV, and r²SCAN shows that the coarser mesh displaces its structure, that is corrected in the same way."}, "values": {"volume_Å3_per_atom": 8.9, "density_g_per_cm3": 3.09, "formation_energy_eV_per_atom": -2.468, "band_gap_eV": 7.94, "least_direct_gap_eV": 7.94, "magnetic_order": "none"}, "structure": {"cell": {"a": 5.832, "b": 8.837, "c": 13.123}, "sites": [["Ca", "4c", 0, 0.1647, 0.25], ["Al", "8d", 0.25, 0.25, 0], ["H", "8f", 0, 0.0358, 0.5635], ["H", "8f", 0, 0.1638, 0.6882], ["Si", "8f", 0, 0.4822, 0.6324], ["O", "4c", 0, 0.4514, 0.25], ["O", "4c", 0, 0.8963, 0.25], ["O", "8f", 0, 0.1433, 0.552], ["O", "8f", 0, 0.3606, 0.0652], ["O", "16h", 0.2288, 0.3818, 0.6151]], "relaxed_in": "PBE0", "starting_structure": "a measured one from the Crystallography Open Database", "before_relaxation": {"space_group": "Cmcm", "cell": {"a": 5.85, "b": 8.79, "c": 13.122}, "sites": [["Ca", "4c", 0, 0.1667, 0.25], ["Al", "8d", 0.25, 0.25, 0], ["H", "8f", 0, 0.0383, 0.561], ["H", "8f", 0, 0.1623, 0.6886], ["Si", "8f", 0, 0.4807, 0.6328], ["O", "4c", 0, 0.4504, 0.25], ["O", "4c", 0, 0.8899, 0.25], ["O", "8f", 0, 0.1382, 0.5477], ["O", "8f", 0, 0.3629, 0.0648], ["O", "16h", 0.2273, 0.3785, 0.617]]}}, "measured": ["Measured at 295 K: a = 5.850 Å, b = 8.790 Å and c = 13.122 Å (Kolesov et al., European Journal of Mineralogy, 2007; COD 9010839). The relaxed volume is 0.2% larger. In the measured cell, the relaxed fractional coordinates put every atom within 0.08 Å of its measured place."], "notes_on_the_results": {"notes": ["Relaxed CaAl₂Si₂O₇(OH)₂·H₂O: space group Cmcm, 38 atoms in the primitive cell, 8.90 Å³ per atom, 3.09 g/cm³", "Neighbours: Ca has 8 O (6 at 2.37 to 2.53 and 2 at 2.98 Å) [4 more O at 3.47 to 3.56 Å]. Al has 6 O (2 at 1.87, 2 at 1.91 and 2 at 1.95 Å) [AlO₆ octahedron, angles 80 to 100°]. H1 has 1 O at 0.96 Å, and faces 1 O at 2.19 Å (O–H···O 127°). H2 has 1 O at 0.97 Å, and faces 1 O at 1.80 Å (O–H···O 141°). Si has 4 O (2 at 1.62 and 2 at 1.65 Å) [SiO₄ tetrahedron, angles 102 to 113°]. O1 has 2 Si at 1.65 Å (138° apart) and 1 Ca at 2.53 Å. O2 has 2 H at 0.97 Å (114° apart) and 1 Ca at 2.37 Å. O3 has 1 H at 0.96 Å and 2 Al at 1.87 Å (Al–O–Al 103°). O4 has 1 Si at 1.65 Å, 2 Al at 1.95 Å and 1 Ca at 2.98 Å. O5 has 1 Si at 1.62 Å, 1 Al at 1.91 Å (Si–O–Al 120°) and 1 Ca at 2.41 Å. The shortest Al–Al distance is 2.92 Å, Al–Si 3.06 Å, Si–Si 3.09 Å, Ca–Si 3.48 Å and Ca–Al 3.67 Å.", "Formation energy: −2.468 eV per atom, from fcc Ca (space group Fm-3m), fcc Al (space group Fm-3m), H₂ molecules, Si (space group Fd-3m) and O₂ molecules.", "Magnetism: no moments.", "r²SCAN had relaxed the crystal to 8.88 Å³ per atom.", "Band gap (PBE0): 7.94 eV, direct, at Γ. On this structure r²SCAN's gap is 6.09 eV, and direct."]}, "run_times": {"this_calculation": ["The learned potential PET-MAD, first guess at the structure, which DFT may not use (38 atoms): 12 s on 4 vCPUs (Intel Xeon).", "r²SCAN single point, 2 runs (38 atoms): 7 s (12 k-points) and 21 s (30 k-points, spin-polarised) on 4 vCPUs (AMD EPYC).", "r²SCAN single point, 2 runs (38 atoms, 147 k-points): 17 to 25 s each on 16 vCPUs.", "r²SCAN relaxation (38 atoms, 30 k-points, 5 steps): 7 s on 16 vCPUs (AMD EPYC).", "PBE0 relaxation (38 atoms, 12 k-points, 5 steps): 71 s on 16 vCPUs (Intel Xeon).", "r²SCAN single point with band energies (38 atoms, 32 k-points, bands at 58 k-points): 10 s on 16 vCPUs (AMD EPYC).", "r²SCAN single point with band energies (38 atoms, 32 k-points, bands at 4 k-points): 10 s on 4 vCPUs (AMD EPYC).", "PBE0 single point (38 atoms, 32 k-points): 22 s on 16 vCPUs (AMD EPYC).", "Together these used 44 vCPU-minutes."]}}